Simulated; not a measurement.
{"formula": "GeO2", "space_group": "P3_121", "property": "large polarons", "method": {"name": "r²SCAN, by Fröhlich's model and Feynman's solution of it, from the band masses, the Born charges and the vibrations at Γ", "program": "dft", "known_error": "In our tests on six simple semiconductors and halides, the electrons' coupling lay within 20% of the value that follows from measurements in five (listed by Devreese, arXiv:cond-mat/0004497) and was half of it in CuCl (whose measured phonon we took from memory), and holes, edges of d or f bands and compounds of Pb, Bi or Po weren't tested."}, "notes": ["Masses are in electron masses, at the polar phonons' energy from each band edge, and α is the Fröhlich coupling. The model leaves out short-range forces, which can trap a carrier whatever its α.", "The remaining notes are on the crystal's structure and ground state.", "A real form can lie above another if it is made at high pressure or temperature. DFT can also misrank two forms, as r²SCAN puts rutile above anatase, and hcp Co above bcc.", "The gap in r²SCAN is typically 20 to 30% too narrow, by our tests."], "structure": {"cell": {"a": 4.988, "c": 5.675}, "sites": [["Ge", "3a", 0.451, 0, "1/3"], ["O", "6c", 0.093, 0.6968, 0.4232]], "relaxed_in": "r²SCAN", "starting_structure": "a measured one from the Crystallography Open Database"}, "values": {"electron_frohlich_coupling": 1.58, "electron_polaron_binding_meV": 114, "electron_polaron_mass_m_e": 0.56, "hole_frohlich_coupling": null, "hole_polaron_binding_meV": null, "hole_polaron_mass_m_e": null, "mean_longitudinal_polar_phonon_meV": 71}, "ground_state": {"method": "r²SCAN", "program": "dft", "energy_above_hull_meV_per_atom": 58, "magnetic_order": "none"}, "notes_on_the_results": {"notes": ["ε∞ is 2.95 and ε₀ is 5.91, and 1/ε∞ − 1/ε₀, as a mean over directions, is 0.170. The longitudinal polar modes that screen most lie between 32 and 119 meV. One mean stands for them only roughly.", "Electrons, at Γ: the conductivity mass is 0.42, and α uses ⟨√m⟩² = 0.42. Summed over the polar modes, α is 1.58, and with a mean phonon of 71 meV the length √(ħ/2mω) is 11.4 Å. The polaron is bound by 114 meV, and its mass is 0.56.", "Holes, at K: the conductivity mass is 8.4, and α uses ⟨√m⟩² = 14. Summed over the polar modes, α is 9.28, and with a mean phonon of 70 meV the length √(ħ/2mω) is 2.0 Å. The polaron is bound by 843 meV, and its mass is 13000. With the band's anisotropy, the coupling is taken to add to the polaron's mass as α = 17.52 would in a round band. By direction and band, the masses run from about 1.9 to 46 or more, so one mass stands for them only roughly. The polaron's binding and mass are unsure, since so strongly coupled a carrier may well trap itself and hop, which a large polaron's model doesn't describe. None of these numbers for the holes counts as a value, since in r²SCAN another valley, or a flat stretch of the band, lies within 0.05 eV of their edge, and the model leaves that out.", "The remaining notes are on the crystal's structure and ground state.", "The crystal lies 58 meV per atom above another structure of this formula, one from the Materials Project in space group P4_2/mnm."]}, "run_times": {"this_property": ["r²SCAN DFPT Γ-point phonons, permittivity and Born charges with their ground state (9 atoms, 100 k-points, 144-point k-mesh for the field's response in a reduced basis): 72 s on 16 vCPUs (AMD EPYC).", "r²SCAN single point with band energies, 6 runs (9 atoms, 100 k-points): from 5 s (bands at 1 k-point) to 8 s (bands at 16 k-points) on 4 vCPUs (AMD EPYC), summing to 42 s.", "Together these used 22 vCPU-minutes."]}}